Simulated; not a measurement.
{"formula": "SrCuInS3", "space_group": "P2_1/m", "property": "point defect", "of": {"defect": "N on S's site", "site": ["S", "2e", 0.56, 0.25, 0.8422]}, "method": {"name": "r²SCAN supercell at one k-point, searched from several starting structures in PBEsol, corrected for its size, and set against HSE06's band edges", "program": "VASP 6.6.1, with our DFT code for the band edges and the permittivity, and pydefect 0.10.1 for the correction", "known_error": "Twenty-four acceptors' levels were 0.26 eV from measured ones on average, and mostly too deep; formation energies were 0.5 eV off for Schottky and Frenkel pairs, nearly all in halides, and a like calculation of neutral oxygen vacancies was 0.8 eV off."}, "notes": ["Charges from +1 to −1 were calculated, in a supercell of 48 atoms whose images lie 10.2 Å apart. There, at one mean-value k-point, away from Γ, VASP relaxed twelve defect structures with PBEsol, and then, with r²SCAN, the best at each charge that the defect held. A relaxation stops, often at its first step in the second functional, once it is predicted to gain under 4 meV more in the first or 8 meV in the second, and that gain is counted. One that runs out of steps may have up to 50 meV left. The size correction (after Kumagai and Oba) uses a static permittivity of 12 to 21 by axis. Of three sites it is on the one that is lowest at a charge of −1, by 0.35 and 0.82 eV in PBEsol. Its other charges were started only there, and on another site its levels may differ.", "N₂ is taken as no richer than at 1000 K and 1 bar, and all else is at 0 K.", "Only the nearest neighbours are listed, so longer bonds may be left out.", "The remaining notes are on the crystal's structure and ground state.", "r²SCAN puts Cu's and Ag's filled d levels too high, so such a compound's gap is typically 0.6 to 1.1 eV too narrow, and can close."], "caution": "Some of these results are doubtful; see the notes after them.", "structure": {"cell": {"a": 8.117, "b": 3.914, "c": 8.478, "beta": 104.28}, "sites": [["Sr", "2e", 0.1881, 0.25, 0.2435], ["Cu", "2e", 0.0696, 0.25, 0.5795], ["In", "2e", 0.667, 0.25, 0.1561], ["S", "2e", 0.1117, 0.25, 0.8631], ["S", "2e", 0.56, 0.25, 0.8422], ["S", "2e", 0.7754, 0.25, 0.4702]], "relaxed_in": "r²SCAN", "starting_structure": "a calculated one from the Open Quantum Materials Database"}, "values": {"host_band_gap_eV": 1.67, "stable_charges": [0, -1], "further_charges_may_be_stable": true, "transition_levels": [{"charges": "0/-1", "above_valence_band_eV": null, "below_conduction_band_eV": null}], "formation_energy_with_fermi_level_at_valence_band_top_eV": {"+1": 4.01, "0": null, "-1": 3.37}, "formation_energy_with_fermi_level_in_mid_gap_eV": 2.53, "growth_for_these_energies": {"favours_the_defect": "most", "chemical_potentials_from_elements_at_0_K_eV": {"N": -1.03, "S": -1.0}, "in_equilibrium_with": ["the phases into which the crystal would decompose, in its place", "elemental Cu", "N₂ gas at 1000 K and 1 bar", "solid SrS from the Materials Project", "solid CuInS₂ from the Materials Project", "solid SrIn₂S₄ from the Materials Project"]}}, "ground_state": {"method": "r²SCAN", "program": "our DFT code", "energy_above_hull_meV_per_atom": 48, "magnetic_order": "none"}, "notes_on_the_results": {"notes": ["Aligned by the mean electrostatic potential, HSE06's valence-band top lies 0.66 eV below r²SCAN's, and its conduction-band bottom 0.01 eV above r²SCAN's, whose gap is 1.00 eV with the supercell's settings. Unless it is said below, a deep level stays put while those edges move, so its depth changes by that edge's shift.", "The level (0/−1) isn't settled: at a charge of 0, the search for a trapped hole found only one that has at most a quarter of its orbital on any one atom, and whose depth this method can't give. It isn't known whether the defect can turn positive.", "At a charge of −1, it has 3 In at 2.23 Å and 2 Sr at 2.91 to 2.95 Å, where S had 3 In at 2.59 to 2.69 Å and 2 Sr at 3.05 Å.", "At a charge of +1 it or the atoms near it can rearrange, but the best such structure that was found misses being stable by 0.71 eV where it comes nearest: it has 1 S at 1.73 Å and 2 In at 2.15 Å, where S had 3 In at 2.59 to 2.69 Å and 2 Sr at 3.05 Å (of which 2 Sr are now 4.65 to 5.62 Å away and 1 In is now 3.85 Å away), and lies 2.7 Å off the site.", "These energies put the crystal 48 meV per atom above its competing phases of other formulas, so it is taken as level with them, which narrows the chemical potentials' range or fixes them.", "These further numbers aren't settled. A state at a charge of 0 isn't counted, since a carrier might trap itself more deeply. If it is counted, then by r²SCAN's own states, at +1, 0 and −1, (0/−1) lies 1.70 eV inside the valence band. At a charge of 0 the search for a trapped hole found one that is bound by 0.16 eV, but only 20% of it lies on its leading atom. The distortion that traps the hole costs 0.31 eV, so that its light would peak at 1.19 eV.", "These numbers aren't settled, and are only for information. With the Fermi level at the valence-band top, the formation energy came out at 3.30 eV or less at a charge of 0. A bound isn't a run's energy, but that of the next charge with a weakly bound carrier added."]}, "run_times": {"this_property": ["Our DFT code, r²SCAN single point (12 atoms, 36 k-points): 11 s on 4 vCPUs (Intel Xeon).", "Our DFT code, HSE06 single point with band energies (12 atoms, 70 k-points, bands at 1 k-point): 97 s on 16 vCPUs (AMD EPYC).", "Our DFT code, r²SCAN single point with band energies (12 atoms, 72 k-points, bands at 4 k-points): 20 s on 4 vCPUs (Intel Xeon).", "Our DFT code, r²SCAN DFPT Γ-point phonons, permittivity and Born charges with their ground state (12 atoms, 80 k-points, further k-points of its own for the field's response): 91 s on 16 vCPUs (Intel Xeon).", "pydefect, finite-size charge corrections, 15 runs: 2 to 3 s each on 4 vCPUs (Intel Xeon), summing to 34 s.", "Its runs, timed or not, include those on the perfect crystal, and any on an element, but not those behind its hull of competing phases."]}}